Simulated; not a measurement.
{"formula": "Ti4TaC5", "space_group": "I4/m", "property": "surface energy and work function", "of": {"face": "(1 0 0)", "termination": "TiC, with TiC at 0.68 Å and TaC at 1.37 Å beneath it as cut"}, "method": {"name": "r²SCAN on a slab", "program": "dft", "known_error": "In our r²SCAN tests, work functions were 0.2 eV too low on average and up to 0.7 (37 faces of 16 crystals), and five elements' mean surface energies within 21% of measurement; compounds' are untested."}, "notes": ["The surface stress is rough: in our test on one face of a metal, it went from 0.8 to 1.9 N/m with the mesh and the thickness.", "The cut breaks 26.6 Ti–Ti (3.09 to 3.10 Å), 20.0 Ti–C (2.19 Å), 20.0 Ti–Ta (3.08 to 3.09 Å) and 6.7 Ta–C (2.19 Å) bonds per nm², for the two new faces together.", "The slab is bare and stoichiometric. A learned potential (PET-OMat) chose its cut and starting positions, from which r²SCAN relaxed it. A reconstruction may have been missed, and no other thickness was tried.", "The values leave out spin–orbit coupling."], "structure": {"cell": {"a": 6.889, "c": 4.36}, "sites": [["Ti", "8h", 0.1986, 0.4009, 0], ["Ta", "2a", 0, 0, 0], ["C", "2b", 0, 0, 0.5], ["C", "8h", 0.1, 0.6985, 0]], "relaxed_in": "r²SCAN", "starting_structure": "a guess, made by putting other elements into another crystal's structure, and relaxing or resizing it with learned potentials", "slab": {"atoms": 30, "thickness_A": 10.3, "surface_cell": {"a": 4.36, "b": 6.89, "gamma": 90.0}}}, "values": {"surface_energy_J_per_m2": 2.54, "work_function_eV": 3.97, "tensile_surface_stress_averaged_over_directions_N_per_m": 1.5, "outer_atoms_move_out_from_slab_middle_A": {"C": -0.01, "Ti": -0.09}}, "ground_state": {"method": "r²SCAN", "program": "dft", "energy_above_hull_meV_per_atom": 0, "magnetic_order": "none"}, "run_times": {"this_property": ["The learned potential PET-OMat, first guess at the structure, which DFT may not use (10 atoms): 6 s on 4 vCPUs (AMD EPYC).", "The learned potential PET-OMat, screening and relaxations of candidate slabs, 3 runs (at most 112 atoms): from 28 s (1 face) to 1.9 min (14 faces) on 16 vCPUs (Intel Xeon), summing to 3.0 min.", "r²SCAN relaxation in a fixed cell, 3 runs (cell with vacuum): from 14 s (30 atoms, 54 k-points, 5 steps) to 35 s (30 atoms, 81 k-points, 4 steps) on 16 vCPUs, summing to 79 s.", "r²SCAN single point, 6 runs: from 24 s (10 atoms, 1,920 k-points) to 72 s (50 atoms, 64 k-points, cell with vacuum) on 16 vCPUs (Intel Xeon), summing to 4.0 min.", "Together these used 2.2 vCPU-hours.", "These runs were for 3 cuts of its faces together."]}}